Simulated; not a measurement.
{"formula": "CrMn2Co", "space_group": "Fm-3m", "property": "magnetocrystalline anisotropy and orbital moments", "method": {"name": "r²SCAN with spin–orbit coupling, by second variation with a local stand-in for r²SCAN's exchange–correlation kernel in the spins' response", "program": "dft", "known_error": "We haven't tested its orbital moments against measurements."}, "notes": ["In the calculated order, spins are opposed in all of the Cr–Mn pairs at 2.55 Å and in all of the Co–Cr pairs at 2.94 Å. The real crystal's pattern can be another.", "Orbital moments are means over a site's atoms, within atomic spheres, in second variation, and positive where parallel to the atom's spin.", "The finest k-mesh has 729 points, with 41 empty bands and a smearing of 0.1 eV.", "The remaining notes are on the crystal's structure and ground state.", "r²SCAN puts the magnetic metals Cr, Fe and Co too low in energy beside many of their compounds, so one that has been made can seem unstable, most of all where that element is among its competing phases.", "r²SCAN can give a metal moments that are too large, or that the real one lacks, and can choose the wrong order.", "r²SCAN's large moments on Mn made several metals' volumes over 5% too large in our tests."], "values": {"anisotropy_constant_MJ_per_m3": null, "spin_magnetisation_T": 1.15, "orbital_moments_μB": {"spins along a": {"Cr": -0.011, "Mn": 0.006, "Co": 0.045}}}, "structure": {"cell": {"a": 5.88}, "sites": [["Cr", "4a", 0, 0, 0], ["Mn", "8c", 0.25, 0.25, 0.25], ["Co", "4b", 0.5, 0.5, 0.5]], "relaxed_in": "r²SCAN", "starting_structure": "a calculated one from the Open Quantum Materials Database"}, "ground_state": {"method": "r²SCAN", "program": "dft", "energy_above_hull_meV_per_atom": 2, "magnetic_order": "ferrimagnetic"}, "notes_on_the_results": {"notes": ["Spin–orbit coupling is added to the collinear state by second variation. In r²SCAN the spin moments within atomic spheres are Cr −2.90, Mn 3.36, Co 1.60 μB.", "The crystal and its order are cubic, so to second order in the coupling no direction is favoured. The fourth-order constant that is left isn't calculated. In a metal it is usually some hundredths of a MJ/m³, but can be much more where an atom has a large orbital moment."]}, "run_times": {"this_property": ["r²SCAN single point with force-theorem magnetic anisotropy (4 atoms, 9×9×9 k-mesh, spin-polarised): 18 s on 4 vCPUs (AMD EPYC)."]}}